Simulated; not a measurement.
{"formula": "Mn2In2O7", "space_group": "Fd-3m", "property": "magnetic ground state among collinear orders", "method": {"name": "r²SCAN+U (U = 1.7 eV on Mn)", "program": "dft", "known_error": "On oxides and halides with a U in our tests, it told rightly whether a magnet has a net moment or is an antiferromagnet in 158 of 184, missed measured ordered moments by 0.3 μB on average, and gave an order to 10 of 11 that really have none."}, "notes": ["The moments are spins alone, and a site's is that within a sphere whose radius is about 0.4 of its atom's shortest bond.", "A label such as O1 counts that element's sites, in the structure's order.", "In our tests on oxides, the gap in r²SCAN with a U missed measured ones by 0.5 eV on average, and was about as often too wide as too narrow."], "caution": "Some of these results are doubtful; see the notes after them.", "values": {"magnetic_order": "ferromagnetic", "kind_of_order_is_decided_in_this_method": true, "net_moment_μB_per_formula_unit": 6.0, "magnetisation_T": 0.61, "site_moments_μB": {"Mn": 2.68, "O1": 0.05, "O2": -0.05}, "list_of_orders": [{"order": "parallel spins", "energy_meV_per_magnetic_atom": 0}, {"order": "spins opposed in 1/4 of the Mn–Mn pairs at 3.44 Å and half at 5.96 Å", "energy_meV_per_magnetic_atom": 12.9}, {"order": "spins opposed in 1/3 of the Mn–Mn pairs at 3.44 Å and 2/3 at 5.96 Å", "energy_meV_per_magnetic_atom": 18.3}, {"order": "spins opposed in 2/3 of the Mn–Mn pairs at 3.44 Å and 2/3 at 5.96 Å", "energy_meV_per_magnetic_atom": 32}]}, "structure": {"origin_choice": 2, "cell": {"a": 9.734}, "sites": [["Mn", "16c", 0, 0, 0], ["In", "16d", 0.5, 0.5, 0.5], ["O", "8b", 0.375, 0.375, 0.375], ["O", "48f", 0.3309, 0.125, 0.125]], "relaxed_in": "r²SCAN+U (U = 1.7 eV on Mn)", "starting_structure": "a calculated one from the Materials Project"}, "measured": ["The measured magnetic order is ferromagnetic, from the spontaneous magnetisation, at low temperature (Raju et al., Physical Review B, 1994).", "A real order can be non-collinear, or repeat over a longer distance than any of the few arrangements that are calculated."], "ground_state": {"method": "r²SCAN+U", "program": "dft", "energy_above_hull_meV_per_atom": 0}, "notes_on_the_results": {"notes": ["By their coarse meshes of k-points, the list's energies can be several meV off.", "This is the lowest state found from six collinear starts. The list's distances and energies, per Mn, are from rougher runs with fewer k-points, on the structure relaxed from parallel spins. With the full k-points, and relaxed only where that promised a gain, the best other state lies 12.9 meV per Mn higher. The list leaves out further states, from +33 up."]}}